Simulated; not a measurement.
{"formula": "ZnO", "space_group": "P6_3mc", "property": "point defect", "of": {"defect": "Mg on Zn's site"}, "method": {"name": "HSE06 supercell at one k-point, with the atoms relaxed from where r²SCAN left them after a search in PBEsol, and corrected for its size, with r²SCAN's changes of energy in a larger supercell of 140 atoms", "program": "VASP 6.6.1, with our DFT code for the band gap and the permittivities, and pydefect 0.10.1 for the correction", "known_error": "This sort of defect wasn't checked systematically, but donors' levels deeper than 0.1 eV were 0.3 eV from measured ones on average, and anion vacancies' 0.5 eV; those tests had no larger supercell and no relaxation in the hybrid."}, "notes": ["Charges from +2 to −2 were calculated, in a supercell of 72 atoms whose images lie 9.7 Å apart. There, at one mean-value k-point, away from Γ, VASP relaxed 17 defect structures with PBEsol, and then, with r²SCAN, the best at each charge that the defect held. A relaxation stops, often at its first step in the second functional, once it is predicted to gain under 4 meV more in the first or 8 meV in the second, and that gain is counted. One that runs out of steps may have up to 50 meV left. The size correction (after Kumagai and Oba) uses a static permittivity of 8.8 to 9.7 by axis.", "An electron that might trap itself beside it wasn't sought. Only the nearest neighbours are listed, so longer bonds may be left out.", "The remaining notes are on the crystal's structure and ground state.", "The gap of an oxide of Zn, Cd, In or tetravalent Sn in r²SCAN is often half the real one."], "caution": "Some of these results are doubtful; see the notes after them.", "values": {"host_band_gap_eV": 2.53, "stable_charges": [0], "transition_levels": []}, "structure": {"cell": {"a": 3.235, "c": 5.212}, "sites": [["Zn", "2b", "1/3", "2/3", 0], ["O", "2b", "1/3", "2/3", 0.3795]], "relaxed_in": "r²SCAN", "starting_structure": "a measured one from the Crystallography Open Database"}, "ground_state": {"method": "r²SCAN", "program": "our DFT code", "energy_above_hull_meV_per_atom": 0, "magnetic_order": "none"}, "notes_on_the_results": {"notes": ["VASP then relaxed the perfect cell and two of the defect's structures in HSE06, on the same lattice. The perfect cell's atoms hardly moved. The valence-band top is the perfect cell's highest level, moved by r²SCAN's step from its k-point to the true top, and the gap of 2.5 eV is HSE06's by our DFT code.", "With r²SCAN, VASP also relaxed the states that are stable or nearly so in a larger supercell, of 140 atoms whose images lie 12.4 Å apart, and corrected them likewise. That changed their energies by 0.00 eV at 0. HSE06 wasn't run in that cell, and its energies at those charges are given the same changes.", "The defect is neutral at every Fermi level, with no level found in the gap. No positive state was found to be stable in the gap. No negative state was found to be stable in the gap.", "Counting from the valence-band top, the study from r²SCAN's energies, in the same gap, has no level in the gap.", "At a charge of 0, it has 4 O at 1.95 Å, where Zn had 4 O at 1.97 Å.", "The defect's own relaxation in HSE06 gained 0.03 eV at +2 and 0.01 eV at 0.", "HSE06 often makes so wide a gap too narrow, by a few tenths of an eV or, in the widest, by over 2 eV, so levels may lie further from one edge or both than is given, and one just inside the true gap may be missed."]}, "run_times": {"this_property": ["Our DFT code, r²SCAN single point (4 atoms, 245 k-points): 4 s on 4 vCPUs (Intel Xeon Platinum 8488C).", "Our DFT code, HSE06 single point with band energies (4 atoms, 405 k-points, bands at 1 k-point): 16 s on 16 vCPUs (AMD EPYC).", "Our DFT code, r²SCAN single point with band energies (4 atoms, 486 k-points, bands at 4 k-points): 6 s on 4 vCPUs (Intel Xeon Platinum 8488C).", "Our DFT code, r²SCAN DFPT Γ-point phonons, permittivity and Born charges with their ground state (4 atoms, 600 k-points, 600-point k-mesh for the density and further k-points of its own for the field's response): 44 s on 4 vCPUs (Intel Xeon).", "pydefect, finite-size charge corrections, 18 runs: 2 to 3 s each on 4 vCPUs, summing to 46 s.", "Its runs, timed or not, include those on the perfect crystal, and the semilocal search for the defect's structures."]}}